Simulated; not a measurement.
{"material": "amorphous SiO₂/largely crystalline HfO₂ with an oxide layer of 75% Lu and 25% Zr", "family": "dipole layers between amorphous silica and largely crystalline hafnia", "design": {"dopant": "Lu", "codopant": "Zr", "share": 25}, "added_cations_1e14_per_cm2": {"Lu": 5.44, "Zr": 1.81}, "method": "Learned potentials made this structure. NEP89 quenched the two films, and PET-MAD relaxed them, and then, with every mass set to 25 u, melted the middle of the stack at 5000 K, held it at 3200 K for 4.5 ps, cooled it to 1400 K in 9 ps and then to 100 K, and relaxed it. r²SCAN at 500 eV (PAW, Γ point, dipole correction) then relaxed it for up to 12 steps, towards 0.12 eV/Å. Atoms tagged 0 stayed where the potentials put them, and those tagged 2 moved as one body. The undoped stacks' and crystalline oxides' values were calculated beforehand in the DFT code, with the same PAW files. A threshold shift is the vacuum step of a blank, which is the same stack with a layer of HfO₂, less this stack's.", "check_against_measurements": "This method missed its check: for six elements, differences between mean shifts were 0.32 V off, where 0.25 was allowed and predicting no change gives 0.44. That supports a large change's direction, and not its size. The other quantities are unchecked. No measured shift was compared for Lu. No measured shift was compared for Zr.", "limits": "There is no silicon channel, gate metal or fixed charge, and the layer was put at the interface by hand. The potentials have no explicit long-range electrostatics. PET-MAD's energies favour large dipoles more than r²SCAN's do, so it probably exaggerates differences between layers. The slab's free faces can set its gap. The melt's height is fixed by an assumed volume for each oxide, which the added thickness mostly repeats.", "note": "This is one small glass. Its step scatters from glass to glass by 0.6 to 1.2 V, depending on the layer, so only the mean of many is a prediction. A state's shares are as the DFT code divides it among the atoms, and another division would give other shares.", "zero_of_the_shifts": "The blank only adds HfO₂ to HfO₂, which should shift nothing, yet its vacuum step lies 0.26 ± 0.05 V from that of the stack with no layer, for an unknown cause. So the zero of these shifts is unsure by about that much, and those from the blank were mostly more negative than the measured ones. This layer's mean shift is negative from the blank and positive from the stack with no layer, so the calculation doesn't show which way it moves a threshold.", "threshold_shift_of_all_cells_V": {"mean": -0.255, "standard_error": 0.071, "cells": 127, "mean_from_the_stack_with_no_layer": 0.009}, "r2SCAN": {"vacuum_step_hafnia_less_silica_eV": -0.514, "slab_gap_eV": 3.943, "highest_filled_state_shares": {"O": 0.96, "Si": 0.0, "Hf": 0.04, "Lu": 0.0, "Zr": 0.0}, "lowest_empty_state_shares": {"O": 0.44, "Si": 0.01, "Hf": 0.3, "Lu": 0.09, "Zr": 0.16}, "threshold_shift_V": -1.182, "largest_force_left_eV_per_angstrom": 0.315, "dopants": {"Lu": {"effective_coordination_number": 5.43, "oxygen_bond_angstrom": 2.21, "share_of_its_oxygens_on_Si": 0.4, "share_of_its_oxygens_on_Hf": 0.56}, "Zr": {"effective_coordination_number": 5.71, "oxygen_bond_angstrom": 2.096, "share_of_its_oxygens_on_Si": 0.3, "share_of_its_oxygens_on_Hf": 0.6}}, "Si_O_Si_bridges": 42, "oxygens_on_one_Si": 12, "O_O_bonds": 0}, "structure_from_the_learned_potentials": {"cell_angstrom": [10.5, 10.5, 29.0], "elements": "O O O O O Si Si O O O O O O O Si O O Si O O O Si Si Si Si O O Si O O O Si O Si O O O O O O O Si O O O Si O Si O O Si Si O O Si O Si O O Si Si O O O Si O Si O O Si O Si O O O O Hf Hf O Hf Hf O O O O O O O O Hf O O Hf Hf O Hf O Hf Hf O O O Hf O Hf Hf O Hf O Hf O O O O Hf O Hf Hf O Hf O Hf O Hf O O O O O O O O O O O O O O O Hf Hf Hf O O Lu Zr O O O Lu Zr O Lu O Lu O O Lu O O O O O Lu O", "tags": "000100001100000111100001011101001111100100100110101111101101001110011110211212212211111222212122211111211222112122121222111211122212112221212112111111111111111111111", "positions_angstrom": [[8.595, 2.858, 5.256], [7.49, 2.323, 7.566], [4.572, 2.184, 7.85], [5.026, 7.826, 12.403], [8.938, 7.068, 8.507], [7.246, 3.088, 6.157], [4.482, 1.883, 6.261], [7.182, 4.684, 6.439], [7.516, 3.66, 11.855], [4.722, 0.14, 9.546], [0.291, 10.341, 7.92], [3.583, 8.041, 5.804], [9.866, 8.601, 6.214], [5.073, 6.066, 6.368], [10.054, 2.414, 5.858], [10.063, 3.846, 11.436], [2.704, 9.061, 16.289], [4.702, 1.751, 9.402], [3.471, 2.476, 10.195], [5.875, 2.416, 5.577], [7.478, 7.368, 6.406], [3.532, 6.531, 6.408], [8.811, 2.454, 8.488], [3.482, 8.048, 12.025], [6.568, 6.095, 6.942], [8.559, 3.769, 9.331], [2.339, 0.078, 10.39], [3.473, 3.865, 11.028], [2.935, 6.519, 7.928], [3.542, 4.998, 9.882], [10.207, 0.818, 5.52], [3.209, 9.513, 6.391], [4.799, 3.911, 11.987], [9.868, 10.327, 12.006], [3.158, 1.533, 12.751], [8.817, 1.012, 12.435], [8.986, 1.167, 9.383], [2.65, 5.409, 5.594], [6.499, 6.269, 8.563], [6.009, 2.296, 10.23], [4.184, 0.282, 6.016], [2.167, 3.931, 6.135], [1.029, 5.494, 9.816], [8.343, 9.506, 8.033], [10.048, 2.59, 7.468], [7.693, 6.792, 9.568], [6.012, 1.958, 13.034], [9.527, 10.202, 8.93], [8.412, 5.836, 10.67], [0.786, 3.398, 5.432], [2.409, 7.685, 17.057], [2.328, 0.339, 12.025], [9.847, 9.675, 10.448], [3.508, 8.278, 10.381], [0.776, 5.007, 11.348], [2.064, 4.099, 7.769], [3.403, 9.662, 9.554], [2.092, 4.15, 11.882], [1.741, 9.798, 5.796], [8.599, 4.266, 10.827], [8.673, 8.107, 7.238], [3.147, 9.31, 7.994], [0.764, 0.703, 12.296], [2.885, 9.444, 12.653], [6.601, 7.9, 12.163], [3.262, 2.797, 5.73], [2.335, 5.307, 8.84], [7.144, 9.24, 12.797], [9.887, 9.094, 13.019], [6.09, 2.885, 11.738], [7.01, 7.872, 10.553], [0.245, 10.005, 6.33], [4.13, 2.698, 23.678], [0.573, 3.83, 15.015], [2.797, 2.407, 19.712], [1.689, 2.697, 23.738], [9.147, 0.45, 16.837], [2.838, 4.446, 23.313], [9.338, 7.946, 21.724], [4.047, 10.47, 16.616], [0.25, 6.196, 22.214], [9.379, 9.701, 23.674], [10.45, 4.131, 17.627], [2.916, 0.08, 18.644], [5.332, 4.27, 18.099], [5.325, 2.779, 20.114], [6.886, 7.618, 18.828], [9.378, 2.701, 23.676], [6.937, 2.698, 23.731], [2.837, 0.946, 23.312], [6.618, 0.949, 21.913], [0.344, 9.69, 19.97], [8.084, 4.448, 23.305], [3.939, 4.145, 19.638], [1.689, 9.695, 23.737], [0.252, 2.698, 22.208], [9.341, 0.955, 21.72], [9.71, 4.401, 19.493], [1.185, 0.973, 19.447], [8.718, 4.564, 14.332], [0.156, 2.678, 20.047], [0.176, 6.573, 15.127], [2.838, 7.945, 23.314], [9.008, 1.533, 15.143], [10.104, 7.898, 19.114], [5.5, 6.199, 22.204], [6.614, 4.449, 21.914], [8.085, 7.947, 23.306], [5.184, 0.528, 15.036], [4.403, 1.023, 19.617], [4.09, 0.949, 21.726], [0.125, 6.143, 20.091], [6.938, 6.199, 23.729], [4.131, 9.701, 23.683], [9.596, 5.248, 16.14], [4.089, 7.952, 21.727], [4.967, 8.014, 19.285], [8.087, 0.949, 23.304], [1.366, 0.947, 21.922], [0.253, 9.696, 22.207], [7.983, 1.521, 17.863], [6.931, 5.63, 18.418], [8.936, 9.068, 17.845], [5.5, 2.698, 22.205], [5.625, 3.466, 15.571], [7.671, 4.483, 16.705], [5.254, 6.015, 19.952], [1.364, 4.449, 21.927], [1.691, 6.196, 23.744], [4.134, 6.199, 23.68], [0.465, 1.168, 17.591], [6.939, 9.699, 23.732], [5.126, 1.436, 17.761], [3.432, 7.295, 18.277], [9.335, 4.454, 21.721], [4.087, 4.452, 21.724], [9.379, 6.198, 23.685], [2.85, 4.318, 17.844], [1.366, 7.943, 21.925], [7.256, 8.282, 16.857], [5.5, 9.699, 22.208], [6.609, 2.822, 17.369], [7.714, 9.855, 15.772], [6.616, 7.949, 21.915], [1.834, 5.673, 14.123], [4.212, 2.21, 14.346], [5.383, 9.067, 17.398], [7.236, 6.638, 12.993], [3.308, 4.147, 14.861], [9.721, 2.794, 13.626], [4.138, 5.052, 16.48], [5.314, 9.791, 20.107], [6.847, 5.367, 14.756], [5.817, 6.346, 16.585], [9.325, 7.218, 13.573], [0.26, 5.996, 12.473], [8.941, 6.245, 18.162], [1.521, 2.96, 16.688], [2.737, 6.79, 12.609], [8.141, 6.954, 15.554], [2.748, 6.492, 15.964], [0.946, 7.686, 17.751], [2.962, 1.581, 15.838], [7.273, 0.392, 13.934], [7.768, 4.011, 19.235]]}, "structure_after_r2SCAN": {"cell_angstrom": [10.5, 10.5, 29.0], "elements": "O O O O O Si Si O O O O O O O Si O O Si O O O Si Si Si Si O O Si O O O Si O Si O O O O O O O Si O O O Si O Si O O Si Si O O Si O Si O O Si Si O O O Si O Si O O Si O Si O O O O Hf Hf O Hf Hf O O O O O O O O Hf O O Hf Hf O Hf O Hf Hf O O O Hf O Hf Hf O Hf O Hf O O O O Hf O Hf Hf O Hf O Hf O Hf O O O O O O O O O O O O O O O Hf Hf Hf O O Lu Zr O O O Lu Zr O Lu O Lu O O Lu O O O O O Lu O", "tags": "000100001100000111100001011101001111100100100110101111101101001110011110211212212211111222212122211111211222112122121222111211122212112221212112111111111111111111111", "positions_angstrom": [[8.595, 2.858, 5.256], [7.49, 2.323, 7.566], [4.572, 2.184, 7.85], [5.182, 8.375, 12.433], [8.938, 7.068, 8.507], [7.246, 3.088, 6.157], [4.482, 1.883, 6.261], [7.182, 4.684, 6.439], [7.534, 3.609, 11.78], [4.764, 0.092, 9.523], [0.291, 10.341, 7.92], [3.583, 8.041, 5.804], [9.866, 8.601, 6.214], [5.073, 6.066, 6.368], [10.054, 2.414, 5.858], [10.092, 3.83, 11.384], [2.962, 8.719, 16.04], [4.719, 1.697, 9.372], [3.484, 2.418, 10.156], [5.875, 2.416, 5.577], [7.478, 7.368, 6.406], [3.532, 6.531, 6.408], [8.811, 2.454, 8.488], [3.631, 8.075, 12.049], [6.568, 6.095, 6.942], [8.575, 3.792, 9.303], [2.363, -0.006, 10.352], [3.518, 3.802, 10.981], [2.935, 6.519, 7.928], [3.554, 4.962, 9.86], [10.207, 0.818, 5.52], [3.209, 9.513, 6.391], [4.849, 3.789, 11.935], [9.99, 10.211, 11.958], [3.252, 1.419, 12.645], [8.86, 0.816, 12.355], [8.994, 1.167, 9.39], [2.65, 5.409, 5.594], [6.499, 6.269, 8.563], [6.054, 2.259, 10.123], [4.184, 0.282, 6.016], [2.167, 3.931, 6.135], [1.015, 5.476, 9.762], [8.343, 9.506, 8.033], [10.048, 2.59, 7.468], [7.7, 6.783, 9.565], [6.122, 1.748, 12.851], [9.527, 10.202, 8.93], [8.469, 5.852, 10.674], [0.786, 3.398, 5.432], [2.652, 7.382, 16.869], [2.351, 0.265, 11.977], [9.896, 9.604, 10.399], [3.617, 8.224, 10.388], [0.814, 4.956, 11.282], [2.064, 4.099, 7.769], [3.458, 9.597, 9.551], [2.127, 4.092, 11.82], [1.741, 9.798, 5.796], [8.623, 4.273, 10.808], [8.673, 8.107, 7.238], [3.147, 9.31, 7.994], [0.802, 0.725, 12.222], [2.779, 9.34, 12.624], [6.654, 7.804, 12.163], [3.262, 2.797, 5.73], [2.335, 5.307, 8.84], [7.68, 8.784, 12.899], [10.224, 9.008, 12.962], [6.145, 2.781, 11.646], [6.996, 7.856, 10.536], [0.245, 10.005, 6.33], [4.543, 2.334, 23.381], [0.716, 3.616, 14.779], [3.169, 2.022, 19.463], [2.101, 2.333, 23.442], [9.381, 0.182, 16.676], [3.25, 4.082, 23.016], [9.75, 7.582, 21.427], [4.296, 10.126, 16.382], [0.662, 5.832, 21.917], [9.791, 9.337, 23.378], [10.726, 3.879, 17.353], [3.268, -0.273, 18.37], [5.634, 3.899, 17.846], [5.712, 2.406, 19.819], [7.171, 7.304, 18.627], [9.79, 2.337, 23.38], [7.349, 2.334, 23.435], [3.249, 0.582, 23.015], [7.03, 0.585, 21.616], [0.713, 9.352, 19.7], [8.496, 4.084, 23.009], [4.274, 3.754, 19.394], [2.101, 9.331, 23.44], [0.664, 2.334, 21.911], [9.753, 0.59, 21.424], [10.038, 4.051, 19.227], [1.535, 0.63, 19.138], [8.914, 4.423, 14.044], [0.534, 2.354, 19.748], [0.352, 6.406, 14.943], [3.25, 7.581, 23.017], [8.932, 1.429, 15.078], [10.356, 7.587, 18.91], [5.912, 5.835, 21.907], [7.026, 4.085, 21.618], [8.497, 7.583, 23.009], [5.377, 0.232, 14.782], [4.79, 0.661, 19.32], [4.502, 0.585, 21.43], [0.445, 5.796, 19.796], [7.35, 5.835, 23.433], [4.543, 9.337, 23.387], [9.814, 5.023, 15.902], [4.501, 7.588, 21.43], [5.238, 7.665, 19.071], [8.499, 0.585, 23.007], [1.778, 0.583, 21.626], [0.665, 9.332, 21.911], [8.283, 1.175, 17.834], [7.206, 5.314, 18.174], [9.21, 8.805, 17.646], [5.912, 2.334, 21.908], [5.799, 3.253, 15.32], [7.936, 4.171, 16.444], [5.587, 5.653, 19.68], [1.776, 4.085, 21.63], [2.103, 5.832, 23.448], [4.546, 5.835, 23.384], [0.749, 0.883, 17.311], [7.351, 9.335, 23.435], [5.484, 1.092, 17.458], [3.666, 6.989, 18.091], [9.748, 4.09, 21.425], [4.499, 4.088, 21.427], [9.791, 5.834, 23.389], [3.123, 4.0, 17.669], [1.778, 7.578, 21.628], [7.517, 8.008, 16.692], [5.912, 9.335, 21.912], [6.985, 2.488, 17.158], [7.943, 9.608, 15.623], [7.028, 7.585, 21.618], [2.03, 5.506, 13.963], [4.39, 1.981, 14.221], [5.627, 8.725, 17.17], [6.964, 6.365, 12.84], [3.367, 3.813, 14.782], [9.833, 2.571, 13.502], [4.392, 4.736, 16.311], [5.695, 9.44, 19.83], [7.011, 5.069, 14.548], [6.051, 6.027, 16.428], [9.408, 7.165, 13.438], [0.457, 6.045, 12.348], [9.192, 5.978, 17.883], [1.79, 2.744, 16.398], [3.188, 6.672, 12.622], [8.299, 6.713, 15.316], [2.969, 6.165, 15.807], [1.186, 7.401, 17.534], [3.195, 1.254, 15.692], [7.379, 0.149, 13.842], [8.086, 3.683, 18.946]]}, "run_times": ["melt and quench of 2 cells with the learned potential PET-MAD, 64 runs (165 atoms): 2,137 to 4,841 s each on 4 vCPUs (AMD EPYC, Intel Xeon).", "r²SCAN relaxation, 127 runs (165 atoms): 140 to 736 s each on 16 vCPUs (AMD EPYC, Intel Xeon).", "HSE06 single point, 4 runs (165 atoms): 404 to 910 s each on 16 vCPUs (AMD EPYC, Intel Xeon)."]}